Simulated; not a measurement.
{"formula": "Y4Ir3Ag", "space_group": "P4/mmm", "property": "electric field gradients and quadrupole couplings", "method": {"name": "r²SCAN", "program": "dft", "known_error": "In our tests on 74 crystals, none a known magnet or with a U, 83 quadrupole couplings lay typically 10% from the measured ones, but small ones can be far off, and in four salts with nearly degenerate d orbitals Fe's Mössbauer splittings were mostly 1.6 to 3 times too large."}, "notes": ["Spin–orbit coupling is left out, which can move the gradients at and beside Ir. In our tests it moved some heavy elements' by next to nothing, and Bi's in Bi₂Se₃ by over half.", "The gradients are those of the magnetic state, whose order, uneven filling of the orbitals or slight distortion can give a site a gradient or an asymmetry that the structure's symmetry forbids."], "caution": "Some of these results are doubtful; see the notes after them.", "structure": {"cell": {"a": 4.901, "c": 6.909}, "sites": [["Y", "4i", 0, 0.5, 0.2415], ["Ir", "1a", 0, 0, 0], ["Ir", "1b", 0, 0, 0.5], ["Ir", "1c", 0.5, 0.5, 0], ["Ag", "1d", 0.5, 0.5, 0.5]], "relaxed_in": "r²SCAN", "starting_structure": "a calculated one from the Alexandria database"}, "values": {"sites": null}, "ground_state": {"method": "r²SCAN", "program": "dft", "energy_above_hull_meV_per_atom": 26, "magnetic_order": "antiferromagnetic", "kind_of_order_is_decided_in_this_method": false}, "notes_on_the_results": {"notes": ["The gradients are for atoms at rest. Vzz is the tensor's principal value of largest size, in 10²¹ V/m², and η its asymmetry. C_Q is the size of eQVzz/h, for ¹⁹¹Ir, which has spin 3/2 and Q = +816 mb (Stone, IAEA, INDC(NDS)-0833, 2021). A site's number counts its element's sites in the structure's order. None is given as a value, since a gradient at Ir didn't settle.", "The gradient at Ir1 didn't settle, since its Vzz of about −1.30 changes by 0.83 on a coarser mesh of k-points.", "The gradient at Ir2 didn't settle, since its Vzz of about −0.33 changes by 0.74 on a coarser mesh of k-points.", "The gradient at Ir3 didn't settle, since its Vzz of about +0.51 changes by 1.60 on a coarser mesh of k-points.", "Vzz at other sites: Y −2.48 (with η = 0.83, so of unsure sign), Ag +0.56.", "At another element's site that isn't called unsure, a coarser mesh of k-points may change the gradient by up to a quarter, or by 0.04 × 10²¹ V/m² where it is small.", "The remaining notes are on the crystal's structure and ground state.", "The crystal lies 26 meV per atom above another structure of this formula, one built by analogy with a form of Dy₄Ir₃Ag, in space group R-3m.", "The magnetic order is undecided, since the lowest states are too close to rank with confidence. DFT often gives a metal weak moments that the real one lacks, so this one's may not be real."]}, "run_times": {"this_property": ["r²SCAN single point with electric field gradients, 2 runs (16 atoms, spin-polarised, 800 eV cutoff): 4.6 min (250 k-points) and 7.2 min (588 k-points) on 16 vCPUs (Intel Xeon)."]}}